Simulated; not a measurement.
{"formula": "Mo3Al", "space_group": "Pm-3n", "property": "core-level shift in X-ray photoemission", "of": {"line": "Mo 3d", "reference": "molybdenum, in space group 229"}, "method": {"name": "r²SCAN without spin–orbit coupling, with a core electron lifted to the Fermi level on one atom in a supercell of 32 atoms, and the valence electrons relaxed (ΔSCF). Our own script subtracts the reference crystal's result", "program": "VASP 6.6.1", "known_error": "In our tests on 43 lines of metals it missed the measured shifts by 0.3 eV on average, and Pd's and Pt's in intermetallics were about 0.6 too high."}, "notes": ["A positive shift is a higher binding energy than the reference's. The initial-state part is from the level's depth in the ground state, and the screening part is positive where the hole is screened less well than in the reference. Satellites, vibrations and surfaces are left out.", "The level's depth is from the crystal's own cell, and the screening part from two runs of the supercell with the same settings, with the hole and without. There the hole's atom is a species of its own, and the others may have softer PAW files.", "The reference was calculated at its measured structure."], "structure": {"cell": {"a": 4.946}, "sites": [["Mo", "6c", 0.25, 0, 0.5], ["Al", "2a", 0, 0, 0]], "relaxed_in": "r²SCAN", "starting_structure": "a calculated one from the Materials Project"}, "values": {"binding_energy_from_the_fermi_level_eV": 227.49, "binding_energy_shift_eV": -0.41, "initial_state_part_eV": -0.34, "screening_part_eV": -0.07, "counted_from": "the Fermi level", "reference_counted_from": "the Fermi level"}, "ground_state": {"method": "r²SCAN", "program": "our DFT code", "energy_above_hull_meV_per_atom": 0, "magnetic_order": "none"}, "run_times": {"this_property": ["VASP, r²SCAN ground state with its core levels, 2 runs: 26 s (1 atom, 24×24×24 k-mesh) and 48 s (8 atoms, 686 k-points) on 16 vCPUs (AMD EPYC).", "VASP, r²SCAN ΔSCF core-level binding energy from a ground state and a core-hole run, 2 runs (4×4×4 k-mesh): 4.3 min (27 atoms) and 9.7 min (32 atoms) on 16 vCPUs.", "Together these used 4.1 vCPU-hours.", "Its runs, timed or not, include those on its reference."]}}